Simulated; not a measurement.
{"series": "Exchange of hydroxide, oxide or water for C₅H₈O₂, to give Ti(IV) with 2 × acetylacetonate, at a net charge of q", "what_changes": "the net charge q, by protons", "about": "These values are gathered from the members' own records, and the series may have further members that aren't given here. A pair of members is compared in the methods that have both. The methods disagree on it if two put it in opposite orders, each by more than any stated margin, and it's otherwise too close to tell if one is within that margin. Signs are counted likewise. A percentage is null where the mean size is within the margin. Agreement between methods doesn't show that they're right.", "quantities": [{"quantity": "log₁₀ K of exchange, with 12 outer waters", "methods_and_checks": ["Single points in def2-TZVPD and SMD water, with any CCSD(T) in a local approximation (DLPNO) and near its basis limit, on B3LYP-D4's structures and vibrations of the lowest forms that a learned potential proposed, at 25 °C. Any CCSD(T) has ωB97M-V's outer waters. All methods share their arrangements, which scatter by about 6 kJ/mol a solute, so small differences between members may be chance. We found too few measured constants of this sort to check it. As a rough guide, this is the check of our binding constants. Against 553 binding constants that were measured, or follow from measured constants, ωB97M-V's values with 12 outer waters were 2.5 powers of ten off on average (50% of their mean size), with a mean error of +1.8."], "members": [{"member": "q = +2", "note": "[Ti(C₅H₇O₂)(OH)(H₂O)₃]²⁺ + C₅H₈O₂ ⇌ [Ti(C₅H₇O₂)₂(H₂O)₂]²⁺ + 2 H₂O.", "ωB97M-V": -0.6, "PBE0-D3(BJ)": 3.1, "r²SCAN-D4": 3.5}, {"member": "q = 0", "note": "[Ti(C₅H₇O₂)(OH)₃(H₂O)] + C₅H₈O₂ ⇌ [TiO(C₅H₇O₂)₂(H₂O)] + 2 H₂O.", "ωB97M-V": 4.0, "PBE0-D3(BJ)": 5.7, "r²SCAN-D4": 5.0}], "agreement": {"margin": 0.5, "all methods": {"on_each_member's_sign": {"agree": 1, "disagree": 1}, "on_each_pair's_order": {"agree": 1, "disagree": 0}}, "PBE0-D3(BJ) against ωB97M-V": {"on_each_member's_sign": {"agree": 1, "disagree": 1}, "on_each_pair's_order": {"agree": 1, "disagree": 0}, "mean_difference": 2.7, "mean_absolute_difference_as_percent_of_the_mean_size": 117.4, "mean_absolute_difference_in_changes_between_members_as_percent_of_their_mean_size": 43.5}, "r²SCAN-D4 against ωB97M-V": {"on_each_member's_sign": {"agree": 1, "disagree": 1}, "on_each_pair's_order": {"agree": 1, "disagree": 0}, "mean_difference": 2.55, "mean_absolute_difference_as_percent_of_the_mean_size": 110.9, "mean_absolute_difference_in_changes_between_members_as_percent_of_their_mean_size": 67.4}}}, {"quantity": "log₁₀ K of exchange, with no outer waters", "methods_and_checks": ["Single points in def2-TZVPD and SMD water, with any CCSD(T) in a local approximation (DLPNO) and near its basis limit, on B3LYP-D4's structures and vibrations of the lowest forms that a learned potential proposed, at 25 °C. Each species' form was chosen by ωB97M-V, allowing for outer waters, and so needn't be its lowest without them, or in another method. We found too few measured constants of this sort to check it. As a rough guide, this is the check of our binding constants. Against 553 binding constants that were measured, or follow from measured constants, ωB97M-V's values with no outer waters were 9.3 powers of ten off on average (185% of their mean size), with a mean error of +9.3."], "members": [{"member": "q = +2", "note": "[Ti(C₅H₇O₂)(OH)(H₂O)₃]²⁺ + C₅H₈O₂ ⇌ [Ti(C₅H₇O₂)₂(H₂O)₂]²⁺ + 2 H₂O.", "ωB97M-V": 1.0, "PBE0-D3(BJ)": 3.9, "r²SCAN-D4": 4.5, "LC-ωPBE-D3(BJ)": -0.1}, {"member": "q = 0", "note": "[Ti(C₅H₇O₂)(OH)₃(H₂O)] + C₅H₈O₂ ⇌ [TiO(C₅H₇O₂)₂(H₂O)] + 2 H₂O.", "ωB97M-V": 3.0, "PBE0-D3(BJ)": 4.7, "r²SCAN-D4": 4.5, "LC-ωPBE-D3(BJ)": 3.2}], "agreement": {"margin": 0.5, "all methods": {"on_each_member's_sign": {"agree": 1, "disagree": 0, "too_close_to_tell": 1}, "on_each_pair's_order": {"agree": 0, "disagree": 0, "too_close_to_tell": 1}}, "PBE0-D3(BJ) against ωB97M-V": {"on_each_member's_sign": {"agree": 2, "disagree": 0}, "on_each_pair's_order": {"agree": 1, "disagree": 0}, "mean_difference": 2.3, "mean_absolute_difference_as_percent_of_the_mean_size": 115.0, "mean_absolute_difference_in_changes_between_members_as_percent_of_their_mean_size": 60.0}, "r²SCAN-D4 against ωB97M-V": {"on_each_member's_sign": {"agree": 2, "disagree": 0}, "on_each_pair's_order": {"agree": 0, "disagree": 0, "too_close_to_tell": 1}, "mean_difference": 2.5, "mean_absolute_difference_as_percent_of_the_mean_size": 125.0, "mean_absolute_difference_in_changes_between_members_as_percent_of_their_mean_size": 100.0}, "LC-ωPBE-D3(BJ) against ωB97M-V": {"on_each_member's_sign": {"agree": 1, "disagree": 0, "too_close_to_tell": 1}, "on_each_pair's_order": {"agree": 1, "disagree": 0}, "mean_difference": -0.45, "mean_absolute_difference_as_percent_of_the_mean_size": 32.5, "mean_absolute_difference_in_changes_between_members_as_percent_of_their_mean_size": 65.0}}}, {"quantity": "the product's shortest bond from the centre to that ligand, in Å", "methods_and_checks": ["B3LYP-D4 in C-PCM water, with no outer waters. Each species' form was chosen by ωB97M-V, allowing for outer waters, and so needn't be its lowest without them, or in another method."], "members": [{"member": "q = +2", "note": "In [Ti(C₅H₇O₂)₂(H₂O)₂]²⁺.", "B3LYP-D4": 1.861}, {"member": "q = 0", "note": "In [TiO(C₅H₇O₂)₂(H₂O)].", "B3LYP-D4": 2.005}]}]}